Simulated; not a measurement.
{"formula": "Sr2MnNi3As4", "space_group": "P-4m2", "property": "orbital make-up of the electronic states", "method": {"name": "r²SCAN, with Löwdin's projections of the states", "program": "our DFT code", "known_error": "In our tests on 61 crystals, our DFT code and VASP agreed within 0.05 eV on a centre and 1 point on a share nine times in ten, but another choice of orbitals often changes a share by 10 to 60% of itself, and typically moves a centre by 0.1 eV, or by 0.3 for an early metal's d and 0.7 for a metal's p."}, "notes": ["Our DFT code projects the states on free atoms' orbitals, made orthogonal by Löwdin's method, and our own script averages over energy, so counts and shares are approximate.", "A shell's centre is the mean energy of the middle 80% of its filled states, over all its element's atoms, and its marks are the means around their 10% and 90% points. Its count includes its share of the bonds, so a formally empty shell has one too.", "Energies are from the Fermi level, and states are counted down to −12 eV, or −17 for As 4s and As 4p. A shell may have gaps between its marks, so its centre is a mean and needn't be a level. Weight in a distant band can pull a mark far out, and the centre too.", "Densities of states are of both spins, and are converged to about 5%, except beside narrow peaks and in dips. Those at the Fermi level are averaged over about 0.1 eV, so beside a steep edge they take in its tail.", "The rest of the states lies in shells that aren't named, such as most elements' outer s, or in no orbital, as between the atoms. Most metals' empty p shells aren't projected on, so their neighbours' counts and shares take in part of that weight.", "The empty d shell of Sr is projected on for the shares, and not for the counts.", "The d shell of Sr is wide enough to take in part of the neighbours' states, so its weight at the Fermi level can be too high.", "The remaining notes are on the crystal's structure and ground state.", "r²SCAN can give a metal moments that are too large, or that the real one lacks, and can choose the wrong order."], "values": {"filled_shells": {"Mn 3d": {"electrons_per_atom": 5.6, "centre_eV": -3.3, "lower_mark_eV": -4.6, "upper_mark_eV": -1.3}, "Ni 3d": {"electrons_per_atom": 8.9, "centre_eV": -1.81, "lower_mark_eV": -3.6, "upper_mark_eV": -0.7}, "As 4s": {"electrons_per_atom": 1.7, "centre_eV": -11.44, "lower_mark_eV": -12.7, "upper_mark_eV": -7.0}, "As 4p": {"electrons_per_atom": 4.1, "centre_eV": -3.66, "lower_mark_eV": -5.8, "upper_mark_eV": -1.0}}, "states_at_the_fermi_level_per_eV_per_atom": 0.34, "mean_states_per_eV_per_atom_in_ranges_from_the_fermi_level": {"−1.5 to 0 eV": 0.95, "−0.3 to 0 eV": 0.56, "0 to 0.3 eV": 0.3, "0 to 1.5 eV": 0.35}, "shares_at_the_fermi_level_percent": {"Ni 3d": 46, "As 4p": 29, "Sr 4d": 9, "Mn 3d": 7, "As 4s": 3, "the rest": 6}, "states_at_the_fermi_level_per_eV_per_atom_of_its_element": {"Sr 4d": 0.15, "Mn 3d": 0.25, "Ni 3d": 0.53, "As 4s": 0.026, "As 4p": 0.25}}, "structure": {"cell": {"a": 4.246, "c": 9.937}, "sites": [["Sr", "2g", 0, 0.5, 0.2588], ["Mn", "1a", 0, 0, 0], ["Ni", "1b", 0.5, 0.5, 0], ["Ni", "2g", 0, 0.5, 0.6111], ["As", "1c", 0.5, 0.5, 0.5], ["As", "1d", 0, 0, 0.5], ["As", "2g", 0, 0.5, 0.8613]], "relaxed_in": "r²SCAN", "starting_structure": "a calculated one from the Alexandria database"}, "ground_state": {"method": "r²SCAN", "program": "our DFT code", "energy_above_hull_meV_per_atom": 38, "magnetic_order": "ferromagnetic"}, "notes_on_the_results": {"notes": ["Within 1.5 eV of the Fermi level the density of states, per eV and atom and averaged over about 0.1 eV, is highest (1.45) at the lower end of that range. Within 1.5 eV of the Fermi level it is lowest (0.29) at +0.30 eV."]}, "run_times": {"this_property": ["Our DFT code, r²SCAN single point with density of states, 2 runs (10 atoms, 324 k-points, 1,792-point k-mesh for the density of states, spin-polarised): 80 to 86 s each on 16 vCPUs (AMD EPYC).", "Of these, the runs added for the analysis of the shells (methods run: r²SCAN) used 23 vCPU-minutes.", "Of these, the runs added for the analysis of the Fermi level (methods run: r²SCAN) used 21 vCPU-minutes.", "A calculation may also rest on runs that weren't added for it."]}}